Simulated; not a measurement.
{"material": "amorphous Co₇₁P₁₈Y₁₁", "nominal_atomic_percent": {"Co": 71.0, "P": 18.0, "Y": 11.0}, "how_its_cells_were_made": "The learned potential PET-OMat-S 1.0 cooled 4 melts of about 100 atoms (starting temperature 1900 to 2000 K) at 21 to 22 K/ps, with its pressure corrected to DFT's, to 45% of their starting temperature, and then to 300 K in a few ps. VASP, in r²SCAN at one k-point, with collinear spin from a ferromagnetic start, then relaxed each glass's atoms and volume at 0 K. So fast a quench leaves more disorder than a real glass has, and the composition may really crystallise or unmix.", "cell": "Number 2 of 4. One cell's values scatter about the glass's.", "atoms_in_the_cell": {"Co": 71, "P": 18, "Y": 11}, "structure": {"method": "A learned potential's quench, relaxed in r²SCAN by VASP.", "cubic_cell_side_angstrom": 10.879, "positions_angstrom": {"Co": [[9.6, 9.63, 0.39], [1.36, 1.48, 2.55], [7.22, 3.88, 10.17], [8.66, 6.28, 5.0], [2.88, 5.78, 1.72], [6.58, 5.62, 1.34], [10.39, 6.21, 7.52], [3.5, 7.72, 3.43], [10.65, 3.17, 1.95], [9.43, 1.19, 10.4], [5.12, 6.55, 7.76], [4.77, 5.37, 3.42], [7.6, 9.03, 9.86], [2.64, 3.59, 3.05], [8.74, 9.81, 6.61], [6.2, 8.25, 0.95], [3.07, 0.17, 6.34], [0.85, 8.55, 10.64], [1.1, 6.85, 9.06], [2.63, 3.47, 8.43], [6.97, 6.39, 9.95], [9.05, 5.16, 9.1], [8.88, 4.61, 6.61], [6.94, 4.74, 8.01], [9.72, 4.6, 3.66], [2.61, 3.79, 5.8], [9.75, 0.57, 2.08], [0.47, 5.78, 0.35], [0.58, 10.67, 9.84], [6.51, 5.2, 5.67], [10.48, 9.2, 3.09], [7.6, 0.01, 0.72], [9.06, 2.86, 8.39], [0.34, 3.9, 7.07], [2.52, 5.61, 7.39], [1.61, 3.55, 0.43], [4.75, 4.07, 7.12], [4.57, 6.73, 10.59], [1.37, 1.92, 6.83], [0.92, 10.22, 1.48], [5.28, 0.91, 1.53], [2.75, 5.12, 10.01], [1.47, 8.17, 4.53], [1.51, 7.76, 2.17], [6.99, 2.81, 6.72], [0.57, 2.25, 9.17], [9.97, 3.52, 10.62], [5.6, 10.42, 10.1], [4.99, 4.78, 9.33], [8.21, 9.13, 2.43], [9.67, 7.42, 9.76], [7.66, 0.61, 9.0], [2.44, 5.66, 4.26], [0.36, 5.54, 5.4], [5.66, 2.41, 8.66], [10.23, 7.58, 1.39], [10.35, 7.99, 5.74], [0.83, 5.11, 2.58], [9.68, 2.41, 6.0], [8.95, 5.47, 0.55], [3.34, 7.41, 5.96], [7.95, 3.41, 4.59], [0.55, 4.6, 9.18], [10.6, 6.87, 3.57], [2.59, 1.61, 4.63], [0.7, 3.2, 4.59], [4.66, 10.66, 3.75], [0.04, 8.93, 7.89], [10.15, 0.69, 7.9], [2.2, 10.1, 3.48], [8.38, 6.62, 2.64]], "P": [[8.19, 1.01, 6.89], [6.32, 1.66, 10.63], [3.67, 9.34, 5.18], [9.36, 9.87, 9.06], [1.31, 7.42, 6.77], [4.81, 6.87, 1.87], [8.68, 8.69, 4.62], [5.63, 8.26, 9.36], [2.46, 7.13, 10.84], [9.73, 2.17, 3.72], [4.34, 5.58, 5.63], [8.2, 7.67, 0.6], [3.52, 1.37, 2.57], [1.41, 10.79, 7.8], [0.54, 1.44, 0.49], [7.01, 5.03, 3.5], [6.18, 9.98, 2.29], [3.85, 2.05, 7.13]], "Y": [[7.86, 2.87, 1.77], [5.13, 2.81, 4.53], [3.62, 9.43, 1.11], [7.65, 0.42, 4.23], [3.07, 8.69, 8.49], [5.69, 10.55, 7.2], [4.59, 3.7, 0.98], [3.2, 1.16, 9.83], [6.09, 7.85, 4.3], [7.85, 7.45, 7.44], [0.14, 10.88, 5.19]]}}, "density": {"method": "The volume that VASP's r²SCAN gave after the learned potential's quench.", "known_error": "Against 31 measured amorphous metals it was 3% high on average, and its root-mean-square error in a change was 9%.", "g_per_cm3": 7.38}}